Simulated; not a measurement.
{"formula": "RbPdPu2S4", "space_group": "Cmcm", "property": "magnetic ground state among collinear orders", "method": {"name": "r²SCAN", "program": "dft", "known_error": "On compounds of Ce, Yb and the actinides in our tests, it told rightly whether a magnet has a net moment or is an antiferromagnet in 29 of 41, and gave moments to 30 of 43 that have no magnetic order."}, "notes": ["The moments are spins alone, and a site's is that within a sphere whose radius is about 0.4 of its atom's shortest bond.", "A label such as S1 counts that element's sites, in the structure's order.", "The values with spin–orbit coupling rest on a further run, with no atom moved and the spins started along c. All the others leave it out. A small change in an actinide's spin doesn't show that the coupling matters little.", "The polarisation is averaged over about 0.1 eV.", "A partly filled 5f shell has several states in r²SCAN, and a calculation can end in one that is up to 0.1 eV per atom above the lowest, with another gap and another ranking of the magnetic orders. In our tests, r²SCAN's volumes for metals with moments on plutonium ran from 6% too small to 10% too large.", "The moments on plutonium are the spins alone, without the orbital moment, which opposes the spin and is usually as large or larger. The real moments on plutonium, and their order, may be quite different, and in many such metals they vanish. With five 5f electrons plutonium's real moment is about 1 μB at most, and with six it is zero, so a larger spin here doesn't mean a larger real moment.", "r²SCAN can give a metal moments that are too large, or that the real one lacks, and can choose the wrong order."], "caution": "Some of these results are doubtful; see the notes after them.", "structure": {"cell": {"a": 4.037, "b": 14.004, "c": 13.948}, "sites": [["Rb", "4c", 0, 0.1101, 0.25], ["Pd", "4c", 0, 0.8385, 0.25], ["Pu", "8f", 0, 0.3667, 0.0637], ["S", "4a", 0, 0, 0], ["S", "4c", 0, 0.4303, 0.25], ["S", "8f", 0, 0.2617, 0.6045]], "relaxed_in": "r²SCAN", "starting_structure": "a calculated one from the Alexandria database"}, "values": {"magnetic_order": "ferrimagnetic", "kind_of_order_is_decided_in_this_method": false, "net_moment_μB_per_formula_unit": 9.04, "magnetisation_T": 0.53, "site_moments_μB": {"Pd": -0.33, "Pu": 4.6, "S1": -0.09, "S2": -0.17, "S3": -0.11}, "spin_polarisation_at_fermi_level_percent": 83, "with_spin_orbit": {"sizes_of_spin_moments_μB": {"Pd": 0.26, "Pu": 4.41, "S": 0.1}, "net_spin_moment_μB_per_formula_unit": 8.86}, "without_it_on_the_same_k_points": {"sizes_of_spin_moments_μB": {"Pd": 0.33, "Pu": 4.6, "S": 0.12}, "net_spin_moment_μB_per_formula_unit": 9.06}, "list_of_orders": [{"order": "parallel spins on Pu with Pd opposed", "energy_meV_per_magnetic_atom": 0}, {"order": "spins opposed in all of the Pu–Pu pairs at 4.14 Å, none at 4.23 Å, none at 5.20 Å and all at 5.78 Å", "energy_meV_per_magnetic_atom": 3.8}, {"order": "spins opposed in none of the Pu–Pu pairs at 4.14 Å, all at 4.23 Å, none at 5.20 Å and none at 5.78 Å", "energy_meV_per_magnetic_atom": 25}, {"order": "spins opposed in none of the Pu–Pu pairs at 4.14 Å, none at 4.23 Å, all at 5.20 Å and none at 5.78 Å", "energy_meV_per_magnetic_atom": 26}, {"order": "spins opposed in all of the Pu–Pu pairs at 4.14 Å, none at 4.23 Å, all at 5.20 Å and all at 5.78 Å", "energy_meV_per_magnetic_atom": 29}]}, "ground_state": {"method": "r²SCAN", "program": "dft", "energy_above_hull_meV_per_atom": 26}, "notes_on_the_results": {"notes": ["By their coarse meshes of k-points, the list's energies can be several meV off.", "The magnetic order is undecided, since the lowest states are too close to rank with confidence. One of them has opposed spins and no net moment, and the values are for another. The pairs that S bridges at over 140° are Pu–S–Pu at 5.20 Å (142°) and 5.78 Å (180°), all parallel; and Pd–S–Pu at 5.24 Å (177°), all opposed.", "This is the lowest state found from 14 collinear starts. The list's distances and energies, per Pu, are from rougher runs with fewer k-points, on the structure relaxed from parallel spins. With the full k-points, and relaxed only where that promised a gain, the best other state whose large spins aren't parallel lies 3.3 meV per Pu higher. The list leaves out further states, from +39 up.", "The minority spin has a gap of 1.40 eV, with the Fermi level within 0.05 eV of its lower edge. DFT can miss strong correlation in the 5f bands of plutonium, so the real states at the Fermi level may be quite different.", "Spin–orbit coupling takes the ground state's density of states at the Fermi level from 0.57 to 0.78 per eV per atom. So large a change may come from a sharp peak, and is then unreliable."]}}